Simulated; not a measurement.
{"series": "Wet etching by water, with 2 further water molecules: Si(SiH₃)–SiH₃, with H or F on the centre", "what_changes": "the number of F groups on the centre", "about": "These values are gathered from the members' own records, and the series may have further members that aren't given here. A pair of members is compared in the methods that have both. The methods disagree on it if two put it in opposite orders, each by more than any stated margin, and it's otherwise too close to tell if one is within that margin. Signs are counted likewise. A percentage is null where the mean size is within the margin. Agreement between methods doesn't show that they're right.", "quantities": [{"quantity": "the free-energy barrier at 25 °C, in kJ/mol, as the largest rise from the separate reactants, their complex or an intermediate", "methods_and_checks": ["Each cluster is a free molecule, whose name gives the bond that breaks after a dash, or as atoms 1 and 2 of its SMILES, and one step's rate isn't a film's etch rate. The functionals' values are def2-TZVPD single points by PySCF 2.15.1, in SMD water unless another continuum is named, on B3LYP-D4's structures, which a learned potential proposed, and with B3LYP-D4's vibrations. Any CCSD(T) is Psi4 1.11's DLPNO, with MP2's correction to the basis limit and ωB97M-V's solvation. The separate reactants are the cluster alone, and the etchant with its waters, each at 1 mol/L but for water, which is pure. Every method's barrier is along the path whose top is the lowest found by ωB97M-V, though it may start from a minimum beside that path, and every method's highest free energy is on that same path, which needn't be the lowest by the other methods. These calculations missed their check against measurements. ωB97M-V's barriers are 13 kJ/mol (17%) off on average for molecules in water, and order 49 of 53 clearly different pairs rightly, but its differences are about as far off as the measured ones are large. Against films' etch rates it's 27 kJ/mol (30%) off for Si, Ge and their compounds, and 44 (54%) too low for metals' oxides. It orders only 24 of 35 clear pairs of films rightly, and wrongly makes nitride faster than silica in dilute HF, and Ge slower than Si in H₂O₂."], "members": [{"member": "SiH₂(SiH₃)–SiH₃", "note": "Direct.", "ωB97M-V": 151.3, "PBE0-D3(BJ)": 146.0, "r²SCAN-D4": 142.7, "LC-ωPBE-D3(BJ)": 163.8, "CCSD(T)": 168.1, "ωB97M-V in C-PCM": 161.7}, {"member": "Si(SiH₃)F₂–SiH₃", "note": "Associative.", "ωB97M-V": 92.5, "PBE0-D3(BJ)": 92.3, "r²SCAN-D4": 85.4, "LC-ωPBE-D3(BJ)": 109.5, "CCSD(T)": 107.1, "ωB97M-V in C-PCM": 104.5}], "agreement": {"margin": 4.0, "all methods": {"on_each_member's_sign": {"agree": 2, "disagree": 0}, "on_each_pair's_order": {"agree": 1, "disagree": 0}}, "PBE0-D3(BJ) against ωB97M-V": {"on_each_member's_sign": {"agree": 2, "disagree": 0}, "on_each_pair's_order": {"agree": 1, "disagree": 0}, "mean_difference": -2.75, "mean_absolute_difference_as_percent_of_the_mean_size": 2.3, "mean_absolute_difference_in_changes_between_members_as_percent_of_their_mean_size": 8.7}, "r²SCAN-D4 against ωB97M-V": {"on_each_member's_sign": {"agree": 2, "disagree": 0}, "on_each_pair's_order": {"agree": 1, "disagree": 0}, "mean_difference": -7.85, "mean_absolute_difference_as_percent_of_the_mean_size": 6.4, "mean_absolute_difference_in_changes_between_members_as_percent_of_their_mean_size": 2.6}, "LC-ωPBE-D3(BJ) against ωB97M-V": {"on_each_member's_sign": {"agree": 2, "disagree": 0}, "on_each_pair's_order": {"agree": 1, "disagree": 0}, "mean_difference": 14.8, "mean_absolute_difference_as_percent_of_the_mean_size": 12.1, "mean_absolute_difference_in_changes_between_members_as_percent_of_their_mean_size": 7.7}, "CCSD(T) against ωB97M-V": {"on_each_member's_sign": {"agree": 2, "disagree": 0}, "on_each_pair's_order": {"agree": 1, "disagree": 0}, "mean_difference": 15.7, "mean_absolute_difference_as_percent_of_the_mean_size": 12.9, "mean_absolute_difference_in_changes_between_members_as_percent_of_their_mean_size": 3.7}, "ωB97M-V in C-PCM against ωB97M-V": {"on_each_member's_sign": {"agree": 2, "disagree": 0}, "on_each_pair's_order": {"agree": 1, "disagree": 0}, "mean_difference": 11.2, "mean_absolute_difference_as_percent_of_the_mean_size": 9.2, "mean_absolute_difference_in_changes_between_members_as_percent_of_their_mean_size": 2.7}}}, {"quantity": "the path's highest free energy above the separate reactants at 25 °C, in kJ/mol", "methods_and_checks": ["Each cluster is a free molecule, whose name gives the bond that breaks after a dash, or as atoms 1 and 2 of its SMILES, and one step's rate isn't a film's etch rate. The functionals' values are def2-TZVPD single points by PySCF 2.15.1, in SMD water unless another continuum is named, on B3LYP-D4's structures, which a learned potential proposed, and with B3LYP-D4's vibrations. Any CCSD(T) is Psi4 1.11's DLPNO, with MP2's correction to the basis limit and ωB97M-V's solvation. The separate reactants are the cluster alone, and the etchant with its waters, each at 1 mol/L but for water, which is pure. Every method's barrier is along the path whose top is the lowest found by ωB97M-V, though it may start from a minimum beside that path, and every method's highest free energy is on that same path, which needn't be the lowest by the other methods. These calculations missed their check against measurements. ωB97M-V's barriers are 13 kJ/mol (17%) off on average for molecules in water, and order 49 of 53 clearly different pairs rightly, but its differences are about as far off as the measured ones are large. Against films' etch rates it's 27 kJ/mol (30%) off for Si, Ge and their compounds, and 44 (54%) too low for metals' oxides. It orders only 24 of 35 clear pairs of films rightly, and wrongly makes nitride faster than silica in dilute HF, and Ge slower than Si in H₂O₂."], "members": [{"member": "SiH₂(SiH₃)–SiH₃", "ωB97M-V": 151.3, "PBE0-D3(BJ)": 146.0, "r²SCAN-D4": 142.7, "LC-ωPBE-D3(BJ)": 163.8, "CCSD(T)": 168.1, "ωB97M-V in C-PCM": 161.7}, {"member": "Si(SiH₃)F₂–SiH₃", "ωB97M-V": 92.5, "PBE0-D3(BJ)": 92.3, "r²SCAN-D4": 85.4, "LC-ωPBE-D3(BJ)": 109.5, "CCSD(T)": 107.1, "ωB97M-V in C-PCM": 104.5}], "agreement": {"margin": 4.0, "all methods": {"on_each_member's_sign": {"agree": 2, "disagree": 0}, "on_each_pair's_order": {"agree": 1, "disagree": 0}}, "PBE0-D3(BJ) against ωB97M-V": {"on_each_member's_sign": {"agree": 2, "disagree": 0}, "on_each_pair's_order": {"agree": 1, "disagree": 0}, "mean_difference": -2.75, "mean_absolute_difference_as_percent_of_the_mean_size": 2.3, "mean_absolute_difference_in_changes_between_members_as_percent_of_their_mean_size": 8.7}, "r²SCAN-D4 against ωB97M-V": {"on_each_member's_sign": {"agree": 2, "disagree": 0}, "on_each_pair's_order": {"agree": 1, "disagree": 0}, "mean_difference": -7.85, "mean_absolute_difference_as_percent_of_the_mean_size": 6.4, "mean_absolute_difference_in_changes_between_members_as_percent_of_their_mean_size": 2.6}, "LC-ωPBE-D3(BJ) against ωB97M-V": {"on_each_member's_sign": {"agree": 2, "disagree": 0}, "on_each_pair's_order": {"agree": 1, "disagree": 0}, "mean_difference": 14.8, "mean_absolute_difference_as_percent_of_the_mean_size": 12.1, "mean_absolute_difference_in_changes_between_members_as_percent_of_their_mean_size": 7.7}, "CCSD(T) against ωB97M-V": {"on_each_member's_sign": {"agree": 2, "disagree": 0}, "on_each_pair's_order": {"agree": 1, "disagree": 0}, "mean_difference": 15.7, "mean_absolute_difference_as_percent_of_the_mean_size": 12.9, "mean_absolute_difference_in_changes_between_members_as_percent_of_their_mean_size": 3.7}, "ωB97M-V in C-PCM against ωB97M-V": {"on_each_member's_sign": {"agree": 2, "disagree": 0}, "on_each_pair's_order": {"agree": 1, "disagree": 0}, "mean_difference": 11.2, "mean_absolute_difference_as_percent_of_the_mean_size": 9.2, "mean_absolute_difference_in_changes_between_members_as_percent_of_their_mean_size": 2.7}}}, {"quantity": "the free energy of the whole reaction with the neutral reagent, between separate molecules with no explicit water at 25 °C, in kJ/mol", "methods_and_checks": ["Each cluster is a free molecule, whose name gives the bond that breaks after a dash, or as atoms 1 and 2 of its SMILES, and one step's rate isn't a film's etch rate. The functionals' values are def2-TZVPD single points by PySCF 2.15.1, in SMD water unless another continuum is named, on B3LYP-D4's structures, which a learned potential proposed, and with B3LYP-D4's vibrations. Any CCSD(T) is Psi4 1.11's DLPNO, with MP2's correction to the basis limit and ωB97M-V's solvation. The separate reactants are the cluster alone, and the etchant with its waters, each at 1 mol/L but for water, which is pure.", "Against eight measured equilibria, ωB97M-V's net reactions are 28 kJ/mol (109%) too favourable for the four in which HF replaces a borate's OH, and 6 (47%) off on average for the rest."], "members": [{"member": "SiH₂(SiH₃)–SiH₃", "ωB97M-V": -72.9, "PBE0-D3(BJ)": -51.1, "r²SCAN-D4": -63.9, "LC-ωPBE-D3(BJ)": -58.8, "CCSD(T)": -66.5, "ωB97M-V in C-PCM": -77.0}, {"member": "Si(SiH₃)F₂–SiH₃", "ωB97M-V": -133.8, "PBE0-D3(BJ)": -112.8, "r²SCAN-D4": -127.5, "LC-ωPBE-D3(BJ)": -120.1, "CCSD(T)": -129.5, "ωB97M-V in C-PCM": -138.4}], "agreement": {"margin": 4.0, "all methods": {"on_each_member's_sign": {"agree": 2, "disagree": 0}, "on_each_pair's_order": {"agree": 1, "disagree": 0}}, "PBE0-D3(BJ) against ωB97M-V": {"on_each_member's_sign": {"agree": 2, "disagree": 0}, "on_each_pair's_order": {"agree": 1, "disagree": 0}, "mean_difference": 21.4, "mean_absolute_difference_as_percent_of_the_mean_size": 20.7, "mean_absolute_difference_in_changes_between_members_as_percent_of_their_mean_size": 1.3}, "r²SCAN-D4 against ωB97M-V": {"on_each_member's_sign": {"agree": 2, "disagree": 0}, "on_each_pair's_order": {"agree": 1, "disagree": 0}, "mean_difference": 7.65, "mean_absolute_difference_as_percent_of_the_mean_size": 7.4, "mean_absolute_difference_in_changes_between_members_as_percent_of_their_mean_size": 4.4}, "LC-ωPBE-D3(BJ) against ωB97M-V": {"on_each_member's_sign": {"agree": 2, "disagree": 0}, "on_each_pair's_order": {"agree": 1, "disagree": 0}, "mean_difference": 13.9, "mean_absolute_difference_as_percent_of_the_mean_size": 13.4, "mean_absolute_difference_in_changes_between_members_as_percent_of_their_mean_size": 0.7}, "CCSD(T) against ωB97M-V": {"on_each_member's_sign": {"agree": 2, "disagree": 0}, "on_each_pair's_order": {"agree": 1, "disagree": 0}, "mean_difference": 5.35, "mean_absolute_difference_as_percent_of_the_mean_size": 5.2, "mean_absolute_difference_in_changes_between_members_as_percent_of_their_mean_size": 3.4}, "ωB97M-V in C-PCM against ωB97M-V": {"on_each_member's_sign": {"agree": 2, "disagree": 0}, "on_each_pair's_order": {"agree": 1, "disagree": 0}, "mean_difference": -4.35, "mean_absolute_difference_as_percent_of_the_mean_size": 4.2, "mean_absolute_difference_in_changes_between_members_as_percent_of_their_mean_size": 0.8}}}]}